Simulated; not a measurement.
{"formula": "LaMnZn11", "space_group": "C2/m", "property": "magnetic ground state among collinear orders", "method": {"name": "r²SCAN", "program": "dft", "known_error": "On metals of V to Ni other than oxides and halides in our tests, it told rightly whether a magnet has a net moment or is an antiferromagnet in 82 of 96, made strong magnets' net moments 14% too large on average, and gave moments to 13 of 22 that have no magnetic order. Its competing phases and elements may have used any of our builds. Put on one zero, their energies agreed within 0.13 meV per atom in nine of ten, but about one magnetic run in fifty ended in another state."}, "notes": ["The moments are spins alone, and a site's is that within a sphere whose radius is about 0.4 of its atom's shortest bond.", "Plain r²SCAN's moments in the antiferromagnetic metals that we tested were about right where the measured ones are large, but 1 to 2 μB too high where those are about 2 μB or less. Plain r²SCAN also gives moments, small or large, to many metals that have no magnetic order."], "caution": "Some of these results are doubtful; see the notes after them.", "structure": {"cell": {"a": 5.126, "b": 12.7, "c": 6.845, "beta": 112.08}, "sites": [["La", "2a", 0, 0, 0], ["Mn", "2d", 0, 0.5, 0.5], ["Zn", "2c", 0, 0, 0.5], ["Zn", "4e", 0.25, 0.25, 0], ["Zn", "8j", 0.1137, 0.3854, 0.2273], ["Zn", "8j", 0.1929, 0.1772, 0.3578]], "relaxed_in": "r²SCAN", "starting_structure": "a calculated one from the Alexandria database"}, "values": {"magnetic_order": "antiferromagnetic", "kind_of_order_is_decided_in_this_method": true, "net_moment_μB_per_formula_unit": 0.0, "site_moments_μB": {"Mn": [3.67, -3.67]}, "list_of_orders": [{"order": "the ground state's order (spins opposed in all of the Mn–Mn pairs at 5.15 Å, half at 6.83 Å, none at 6.85 Å and all at 6.86 Å)", "energy_meV_per_magnetic_atom": -77}, {"order": "spins opposed in all of the Mn–Mn pairs at 5.15 Å, half at 6.83 Å, all at 6.85 Å and none at 6.86 Å", "energy_meV_per_magnetic_atom": -63}, {"order": "spins opposed in none of the Mn–Mn pairs at 5.15 Å, all at 6.83 Å, all at 6.85 Å and all at 6.86 Å", "energy_meV_per_magnetic_atom": -43}, {"order": "parallel spins", "energy_meV_per_magnetic_atom": 0}]}, "ground_state": {"method": "r²SCAN", "program": "dft", "energy_above_hull_meV_per_atom": 45}, "notes_on_the_results": {"notes": ["By their coarse meshes of k-points, the list's energies can be several meV off.", "Spins are opposed in all of the Mn–Mn pairs at 5.13 Å and in half at 6.84 Å. The spins form alternating (110) layers, 4.4 Å apart.", "This is the lowest state found from six collinear starts. The list's distances and energies, per Mn, are from rougher runs with fewer k-points, on the structure relaxed from parallel spins. With the two compared states relaxed and with the full k-points, this state lies 82 meV per Mn below parallel spins. The list leaves out further states, from +5.9 up.", "By our own fit to the orders' energies, the couplings compete. So a non-collinear order, which this search leaves out, is likely to be lower."]}}